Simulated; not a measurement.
{"formula": "Cu2CoF9", "space_group": "C2/m", "property": "orbital make-up of the electronic states", "method": {"name": "r²SCAN+U (U = 2.3 eV on Co), with Löwdin's projections of the states", "program": "our DFT code", "known_error": "In our tests on eleven compounds of Cr to Ni, VASP's U, which acts on other orbitals than our DFT code's, gave the d states 1 to 9 points more of the valence edge, in one made the lowest empty state another band's, and moved the d states' centre up by up to 0.4 eV and the anion's p down by up to 0.6 in the five where those were compared, while another choice of orbitals often changes a share by 10 to 60% of itself."}, "notes": ["Our DFT code projects the states on free atoms' orbitals, made orthogonal by Löwdin's method, and our own script averages over energy, so counts and shares are approximate.", "A shell's centre is the mean energy of the middle 80% of its filled states, over all its element's atoms, and its marks are the means around their 10% and 90% points. Its count includes its share of the bonds, so a formally empty shell has one too.", "What a shell has below the lowest energy that is counted, as in the 2s bands of N, O and F, is left out, so its count can be short.", "Energies are from the valence-band top, and states are counted down to −12 eV. A shell may have gaps between its marks, so its centre is a mean and needn't be a level. Weight in a distant band can pull a mark far out, and the centre too.", "The U lowers the filled states of the shell that it acts on and raises the empty ones, so these figures depend on its size.", "The shares of the highest filled and the lowest empty state are means over any states that are degenerate with them. Those within 0.3 eV can differ, since a flatter band nearby can outweigh that state.", "The rest of the states lies in shells that aren't named, such as most elements' outer s, or in no orbital, as between the atoms. Most metals' empty p shells aren't projected on, so their neighbours' counts and shares take in part of that weight.", "The remaining notes are on the crystal's structure and ground state.", "r²SCAN+U can choose the wrong magnetic order, or give one to a crystal that really has none.", "With a U, an order of the d orbitals can distort a crystal far more than it really does."], "caution": "The crystal's structure or ground state is in some doubt; see the notes after the results.", "values": {"filled_shells": {"Cu 3d": {"electrons_per_atom": 8.6, "centre_eV": -3.3, "lower_mark_eV": -5.7, "upper_mark_eV": -0.9}, "Co 3d": {"electrons_per_atom": 6.6, "centre_eV": -4.43, "lower_mark_eV": -6.8, "upper_mark_eV": -0.7}, "F 2p": {"electrons_per_atom": 5.6, "centre_eV": -2.14, "lower_mark_eV": -5.2, "upper_mark_eV": -0.7}}, "shares_within_0.3_eV_of_the_valence_band_top_percent": {"F 2p": 50, "Co 3d": 48, "Cu 3d": 2, "the rest": 1}, "shares_within_0.3_eV_of_the_conduction_band_bottom_percent": {"Cu 3d": 63, "F 2p": 29, "Co 3d": 1, "the rest": 6}, "shares_of_the_highest_filled_state_percent": {"F 2p": 54, "Co 3d": 45, "Cu 3d": 1}, "shares_of_the_lowest_empty_state_percent": {"Cu 3d": 67, "F 2p": 24, "Co 3d": 2, "the rest": 8}}, "structure": {"cell": {"a": 9.177, "b": 5.326, "c": 6.467, "beta": 90.49}, "sites": [["Cu", "4i", 0.334, 0, 0.6647], ["Co", "2a", 0, 0, 0], ["F", "2d", 0, 0.5, 0.5], ["F", "4f", 0.25, 0.25, 0.5], ["F", "4i", 0.1714, 0, 0.8357], ["F", "8j", 0.08, 0.2518, 0.1676]], "relaxed_in": "r²SCAN+U (U = 2.3 eV on Co)", "starting_structure": "a calculated one, made by putting other elements into a structure from the Materials Project or the Crystallography Open Database and relaxing it with the learned potential PET-OMat"}, "ground_state": {"method": "r²SCAN+U", "program": "our DFT code", "energy_above_hull_meV_per_atom": 36, "magnetic_order": "antiferromagnetic"}, "notes_on_the_results": {"notes": ["The remaining notes are on the crystal's structure and ground state.", "The crystal's structure is within 0.1 Å of space group P-3m1.", "The crystal's relaxation began in space group P-3m1 with 12 atoms in the primitive cell, and didn't keep that symmetry.", "The electrons with a U may settle in several states, and this is the lowest that a search found in this cell.", "The crystal has moments on Cu, which has no U, and in our tests on such compounds the gap in r²SCAN+U was typically a third of HSE06's."]}, "run_times": {"this_property": ["Our DFT code, r²SCAN+U single point with density of states (24 atoms, 108 k-points, 720-point k-mesh for the density of states, spin-polarised): 70 s on 16 vCPUs (AMD EPYC)."]}}